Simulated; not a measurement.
{"formula": "SrIrZnGa", "space_group": "R3m", "property": "plasma frequency and Fermi velocity", "method": {"name": "r²SCAN", "program": "The DFT code and BoltzTraP2 26.3.1", "known_error": "In our tests on 28 metals, its plasma frequencies missed the measured ones by 13% in the median and were mostly too high, most of all in the magnets Fe and FeSn, at 1.7 and 2.6 times the measured."}, "notes": ["BoltzTraP2 interpolated the bands from 638 irreducible k-points. The sums over the Fermi surface are at 300 K, without spin–orbit coupling. The plasma frequency is Drude's, unscreened. All electrons are taken to have one mean free path λ, which isn't calculated. Correlations that make electrons heavier are left out."], "structure": {"cell": {"a": 4.342, "c": 16.407}, "sites": [["Sr", "3a", 0, 0, 0], ["Ir", "3a", 0, 0, 0.1901], ["Zn", "3a", 0, 0, 0.811], ["Ga", "3a", 0, 0, 0.5287]], "relaxed_in": "r²SCAN", "starting_structure": "a calculated one from the Alexandria database"}, "values": {"plasma_frequency_eV": 4.83, "rms_fermi_velocity_1e5_m_per_s": 6.8, "resistivity_times_mean_free_path_1e-16_ohm_m2": 15.8, "lowest_plasma_frequency_eV": 2.33, "highest_plasma_frequency_eV": 5.69, "resistivity_times_mean_free_path_along_best_axis_1e-16_ohm_m2": 12.1, "resistivity_times_mean_free_path_along_worst_axis_1e-16_ohm_m2": 41.7}, "ground_state": {"method": "r²SCAN", "program": "dft", "energy_above_hull_meV_per_atom": 41, "magnetic_order": "none"}, "notes_on_the_results": {"notes": ["The plasma frequency is 5.69 eV in the ab plane and 2.33 along c, with a root mean square of 4.83. On their own k-mesh, these sums have 0.43 states per eV and atom at the Fermi level.", "The resistivity times λ is 12.1 × 10⁻¹⁶ Ω m² in the ab plane and 41.7 along c, with a harmonic mean of 15.8."]}, "run_times": {"this_property": ["r²SCAN single point with band energies, 4 runs (4 atoms, 675 k-points): from 15 s (bands at 101 k-points) to 33 s (bands at 320 k-points) on 4 vCPUs (AMD EPYC), summing to 1.7 min.", "r²SCAN single point with band energies (4 atoms, 675 k-points, bands at 638 k-points): 9 s on 16 vCPUs (AMD EPYC).", "BoltzTraP2, band interpolation and Boltzmann transport, 3 runs (4 atoms, 2 bands): from 7 s (101 irreducible k-points) to 10 s (638 irreducible k-points) on 4 vCPUs (AMD EPYC), summing to 24 s.", "Together these used 11 vCPU-minutes."]}}